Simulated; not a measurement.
{"defect": "interstitial H", "place": "0.1 Å into the amorphous Si₃N₄ from interface 2, the N face, (000-1), of Al₀.₂₅Ga₀.₇₅N under Si₃N₄", "stack": "Si₃N₄ on the polar faces of Al₀.₂₅Ga₀.₇₅N", "series": ["interstitial H in a stack of Si₃N₄ on the polar faces of Al₀.₂₅Ga₀.₇₅N, by its depth at interface 2, the N face, (000-1), of Al₀.₂₅Ga₀.₇₅N under Si₃N₄"], "model": "The clean cell has 292 atoms and is 11.5 × 11.5 Å in the plane. It repeats 12 Å of Al₀.₂₅Ga₀.₇₅N and 11 Å of amorphous Si₃N₄, with no vacuum. In the plane the Al₀.₂₅Ga₀.₇₅N has r²SCAN's lattice constant of GaN (a = 3.184 Å). About a quarter of each plane's cations are Al, at random, but its band edges are an ordered alloy's. The film is one small network of about 3.0 g/cm³, which stands in for the glass. 10% of its atoms are H, which its band edges and permittivity leave out. Interface 1 has ten Ga–N and three Al–N bonds to the film. Interface 2 has seven N–Si bonds to the film, with three threefold N atoms left unbonded to it. Both faces' bonding was chosen by counting electrons, to fill every bond and to offset the crystal's polarisation. In r²SCAN the highest filled level, which lies mostly on N in the film, is 0.5 eV over the channel's valence edge. The cell has one twofold N atom, five fourfold N atoms and one fivefold Si atom. The cell has the bonds of a model of Si₃N₄ on the polar faces of GaN. That is one of 48 networks that were annealed by switching bonds under a model of springs, with 21 H atoms on chosen sorts of site. The learned potential PET-MAD relaxed the lowest, and r²SCAN chose among eight for a low energy, a clean gap, a small field in the channel and a usual density. The cell was aged until 47 anneals and pushes with PET-MAD proposed nothing that r²SCAN put 0.01 eV lower. r²SCAN then relaxed its atoms and its period. A real interface has many local structures, and this is only one.", "method": "Plane-wave PAW DFT in our DFT code, with waves that fade out about a cutoff of 510 eV and end at 561, the one k-point (¼, ¼, ¼) and 0.01 eV of Gaussian smearing. The meta-GGA r²SCAN and the screened hybrid HSE06 each relaxed all the atoms, at a fixed lattice. The learned potential PET-MAD, which knows no charge, relaxed 70 starts near this site and proposed 22 forms. Rough neutral single points, and then the relaxed states' orbitals, suggested which charges could be stable with the Fermi level between about 0.0 and 4.9 eV on HSE06's scale below. No charge past ±4 was tried, nor past ±2 in a cell that differs from the clean one only by an O atom or an added H. r²SCAN relaxed the likeliest forms, and some that were built by rule, with the charge +1, 0 or −1. In each charge that it held, it also relaxed any new form among the lowest two that another learned potential found from those forms and 32 or more distortions. That search had two rounds, whose starts and forms are counted together, repeats included. The second had more and other distortions, and handed up to twice as many forms to r²SCAN. HSE06 relaxed the lowest of them and further starts, with the charge +1, 0 or −1. Each charge's lowest state was then solved again, in every functional, with a free spin and a search for lower electronic states. A charge counts only if it stays at the defect. Its periodic images are removed by this study's own solution of Komsa and Pasquarello's model, with a Gaussian charge and a fitted dipole between layers of calculated permittivity, lined up at the far atoms. As a check, HSE06 relaxed each state again in a cell of twice the area, without that search. A layer's band edges are calculated apart, in the same functional on a k-mesh, and lined up by the potential at its inner atoms. They are the bulk material's, and lack a thin layer's confinement, though a monolayer's are those of the lone sheet. A crystal's have r²SCAN's shift from spin–orbit coupling, which nothing else has, and a glass's lie in the tails of its bands. No energy has vibrations or temperature.", "known_errors": "Against 10 measured levels of dangling bonds at Si and SiC under SiO₂, HSE06 was 0.58 eV off on average (28% of the gap). That failed our check, as it did no better between like cases than predicting no change. On Si its +1/0 levels were on average 0.31 eV too low (28%), and its 0/−1 levels 0.13 eV too high (12%). On SiC those of a C adatom over a second-layer C, which may not be the measured centre, were 2.01 eV too high (62%). On the hollow site, which was tried afterwards, its +1/0 level was 0.43 eV too low (13%), and its 0/−1 level 0.92 eV too high (28%). Against 46 measured levels of main-group defects in bulk crystals, placed in the middle of such stacks' channels, HSE06 gave a value for 43, and was 0.13 eV off on average (7% of the gap). That missed our marks, but beat predicting no change between like cases. Against 24 measured levels of transition metals placed likewise, HSE06 was 0.18 eV off on average (13% of the gap). That passed our check. Against 9 measured levels in insulators, which are less surely assigned, HSE06 gave a value for 7, and was 0.54 eV off on average (8% of the insulator's calculated gap), mostly too low. That missed our marks, but beat predicting no change between like cases. Against 36 measured valence offsets at insulators, HSE06 was 0.73 eV off on average (36% of their size), mostly too low. That missed our marks, but beat predicting no change between like cases. HSE06's isotropic hyperfine couplings were a median of 22% from 9 measured ones. That missed our marks, but beat predicting no change between like cases. This stack's HSE06 barrier for holes from Al₀.₂₅Ga₀.₇₅N into amorphous Si₃N₄, at its (0001) face, is 0.83 eV (19% of the latter layer's calculated gap) under one laboratory's measurement. This stack's HSE06 barrier for electrons from Al₀.₂₅Ga₀.₇₅N into amorphous Si₃N₄, at its (0001) face, is 0.70 eV (94%) over one laboratory's measurement. At the nitride's K centre (a dangling bond on Si with three N behind it), HSE06 had the neutral's spin on that Si, as measured, at 6 of 6 sites, and the measured negative U at 2 of 6 sites (with no value at 1). The mean of its two levels was 1.22 eV too low (27% of the gap). This is no independent check. A 4×4 k-mesh moved r²SCAN's formation energies of seven defects by up to 0.03 eV (about 1%) in a stack on Si that is 12 Å wide, and a Si vacancy's by 0.18 eV (about 5%) in one of 11 Å. The search for forms had one round unless the method says two, and it can miss a lower one, above all in a glass. After one round, a harder search put some charge over 0.1 eV lower in r²SCAN in 18 of 70 random defects, by 0.55 eV on average (19% of those formation energies) and up to 1.3. After two, a third round did so in 8 of 50 others, by 0.47 eV on average (23% of those formation energies) and up to 1.0. A state with fewer than two unpaired electrons had our DFT code's light search for lower electronic states, and its standard one lowered none of 180 such states. In 139 defects, VASP's r²SCAN levels on the same structures differed by 0.02 eV on average (0.8% of the first layer's HSE06 gap).", "notes": ["In HSE06 these atoms have left their sites in the clean stack, by up to 1.8 Å: in charge −1, N248. The energies and levels of such a charge include that rearrangement.", "In HSE06's charge 0 the H is no atom or hydride, but still a proton on an anion, and each electron beyond charge +1 lies on the stack's own atoms beside it.", "In charge −1 it lies 1.2 Å into the amorphous Si₃N₄ from interface 2, the N face, (000-1), of Al₀.₂₅Ga₀.₇₅N under Si₃N₄.", "In HSE06 the valence band of amorphous Si₃N₄ reaches into the gap of Al₀.₂₅Ga₀.₇₅N, to 0.50 eV, so a level or a Fermi level under that lies in that band.", "At a level outside the gap of Al₀.₂₅Ga₀.₇₅N, one of the two charges would in time give its carrier to those bands. It stays at the defect here, since this thin cell's gap is wider or its own atoms hold it."], "conventions": "Edges, levels and orbitals count from each functional's own valence edge of Al₀.₂₅Ga₀.₇₅N, where that layer comes nearest to the defect. A formation energy has the Fermi level there, and exchanges atoms with H₂ molecules. Atoms keep their numbers in the clean stack. The near atoms' places count from the defect's centre, with z across the layers. Each is at its periodic image nearest that, so a bond may cross the cell's edge. An IAO charge is an atom's charge in our DFT code's intrinsic atomic orbitals. A distortion includes any shift of whole layers against each other, which so small a cell can exaggerate.", "band_edges_eV": {"HSE06": {"Al₀.₂₅Ga₀.₇₅N": {"valence": 0.0, "conduction": 3.72}, "amorphous Si₃N₄": {"valence": 0.5, "conduction": 4.94}}, "HISS": {"Al₀.₂₅Ga₀.₇₅N": {"valence": 0.0, "conduction": 4.6}, "amorphous Si₃N₄": {"valence": 0.45, "conduction": 5.73}}, "TASK": {"Al₀.₂₅Ga₀.₇₅N": {"valence": 0.0, "conduction": 3.68}, "amorphous Si₃N₄": {"valence": 0.58, "conduction": 5.09}}, "r²SCAN": {"Al₀.₂₅Ga₀.₇₅N": {"valence": 0.0, "conduction": 2.9}, "amorphous Si₃N₄": {"valence": 0.58, "conduction": 4.14}}, "G₀W₀ from HSE06, in the bulk crystal, on HSE06's scale, with no like correction to the defect's levels": {"known_error": "G₀W₀'s edges aren't shown to be better than the hybrids'. It has no vertex terms or vibrations, its gap of Si is 1.41 eV, or 26% over the 1.12 measured at room temperature, and a start from r²SCAN made seven crystals' gaps 6 to 15% narrower.", "Al₀.₂₅Ga₀.₇₅N": {"valence": -0.83, "conduction": 3.66}}}, "lowest held charges as the Fermi level rises through the gap of Al₀.₂₅Ga₀.₇₅N": {"HSE06": ["+1", "−1"], "HISS": ["+1", "−1"], "TASK": ["+1", "−1"]}, "charge_transition_levels": [{"charges": "+1/0", "against Al₀.₂₅Ga₀.₇₅N": {"over the conduction edge": ["HSE06", "HISS", "TASK", "r²SCAN"]}, "in_HSE06": {"both_charges_can_be_the_lowest": false, "mass_weighted_distortion_angstrom_root_u": 10.2, "note": "The two charges differ in their bonds, so the distortion and any relaxation energy include that rebonding, which may have a barrier.", "from the edges of Al₀.₂₅Ga₀.₇₅N, eV": {"under_conduction": -1.4}, "from the edges of amorphous Si₃N₄, eV": {"over_valence": 4.63, "under_conduction": -0.18}, "at the fixed atoms of charge 0": {"vertical_level_eV": 1.43, "relaxation_energy_eV": 3.7}, "eV in a cell of twice the area": 5.17}}, {"charges": "+1/−1", "eV": {"HSE06": 3.49, "HISS": 3.92, "TASK": 3.22, "r²SCAN": 3.07}, "against Al₀.₂₅Ga₀.₇₅N": {"in the gap": ["HSE06", "HISS", "TASK"], "over the conduction edge": ["r²SCAN"]}, "in_HSE06": {"both_charges_can_be_the_lowest": true, "mass_weighted_distortion_angstrom_root_u": 13.4, "note": "The two charges differ in their bonds, so the distortion and any relaxation energy include that rebonding, which may have a barrier.", "from the edges of Al₀.₂₅Ga₀.₇₅N, eV": {"over_valence": 3.49, "under_conduction": 0.23}, "from the edges of amorphous Si₃N₄, eV": {"over_valence": 3.0, "under_conduction": 1.45}, "eV in a cell of twice the area": 3.51}}, {"charges": "0/−1", "against Al₀.₂₅Ga₀.₇₅N": {"in the gap": ["HSE06", "HISS", "TASK", "r²SCAN"]}, "in_HSE06": {"both_charges_can_be_the_lowest": false, "mass_weighted_distortion_angstrom_root_u": 5.3, "note": "The two charges differ in their bonds, so the distortion and any relaxation energy include that rebonding, which may have a barrier.", "from the edges of amorphous Si₃N₄, eV": {"over_valence": 1.36, "under_conduction": 3.08}, "at the fixed atoms of charge 0": {"vertical_level_eV": 4.46, "relaxation_energy_eV": 2.6}, "at the fixed atoms of charge −1": {"vertical_level_eV": 0.95, "relaxation_energy_eV": 0.92}}}], "charge_states": [{"charge": "+1", "formation_energy_eV": {"HSE06": -3.59, "HISS": -4.04, "r²SCAN": -2.95}, "in_HSE06": {"net_spin_moment_mu_B": 0, "atoms": [{"atom": "H293", "bonds_angstrom": {"N5": 1.022}, "iao_charge": 0.32}], "new_bonds_angstrom": {"N5–H293": 1.02}, "largest_move_of_a_host_atom_angstrom": {"within 5 Å": 0.11, "beyond": 0.04}, "included_correction_for_periodic_images_eV": 0.11, "near_atoms_angstrom": {"H293": [-0.02, -0.06, -0.07], "N5": [0.04, -0.01, 0.95], "Ga21": [-1.33, 1.28, 1.51], "Al23": [1.77, 0.46, 1.55], "Ga18": [-0.5, -1.79, 1.58], "N254": [-1.95, -0.77], "N259": [1.74, -1.95, -1.41], "N3": [-3.01, 0.81, 0.64], "H164": [-0.87, 3.08, -0.08], "H163": [2.23, 2.3, -0.02], "Si209": [-2.93, 0.63, -1.2], "N8": [3.03, -0.79, 0.86], "Si167": [3.03, -0.86, -0.91], "N11": [2.19, 2.23], "N4": [0.78, -3.1, 0.93], "N2": [-2.3, -2.29, 0.93], "Si192": [-2.39, -2.26, -0.8]}}, "change of HSE06's formation energy in a cell of twice the area, eV": 0.01, "higher_forms_without_the_electronic_search": {"r²SCAN": [{"eV_higher": 1.33, "net_spin_moment_mu_B": 0, "new_bonds_angstrom": {"N259–H293": 1.04}}, {"eV_higher": 3.69, "net_spin_moment_mu_B": 0, "new_bonds_angstrom": {"N179–Si189": 2.05, "Si223–N250": 2.23, "N273–N283": 1.56}, "broken_bonds_angstrom": {"Si167–N248": 3.28, "Si189–N273": 3.72}}]}}, {"charge": "0", "in_HSE06": {"atoms": [{"atom": "H293", "bonds_angstrom": {"N5": 1.023}, "iao_charge": 0.31}, {"atom": "Si167", "bonds_angstrom": {"H168": 1.474, "N259": 1.729, "N8": 1.825}, "bond_angles_degrees": [101.9, 108.2, 122.6], "iao_charge": 0.87, "iao_charge_in_the_clean_stack": 1.28}, {"atom": "N248", "bonds_angstrom": {"Si189": 1.631, "Si219": 1.636}, "bond_angles_degrees": [128.5], "iao_charge": -1.15, "iao_charge_in_the_clean_stack": -1.08}, {"atom": "Si189", "bonds_angstrom": {"N248": 1.631, "N235": 1.671, "N257": 1.718, "N179": 2.066}, "bond_angles_degrees": [76.9, 102.9, 113.6, 118.5, 119.8, 125.1], "iao_charge": 1.44, "iao_charge_in_the_clean_stack": 1.46}, {"atom": "N273", "bonds_angstrom": {"Si195": 1.659, "Si227": 1.664}, "bond_angles_degrees": [140.8], "iao_charge": -1.15, "iao_charge_in_the_clean_stack": -1.07}], "new_bonds_angstrom": {"N5–H293": 1.02, "N179–Si189": 2.07}, "broken_bonds_angstrom": {"Si189–N273": 3.4}, "largest_move_of_a_host_atom_angstrom": {"within 5 Å": 1.34, "beyond": 1.32}, "hirshfeld_spins": {"Si167": 0.53}, "hyperfine_couplings_MHz": [{"atom": "Si167", "isotope": "Si-29", "isotropic": -526.7, "principal_values": [-650.9, -465.3, -464.0]}, {"atom": "H168", "isotope": "H-1", "isotropic": 103.5, "principal_values": [97.8, 102.6, 110.2]}, {"atom": "N8", "isotope": "N-14", "isotropic": 21.4, "principal_values": [18.3, 18.5, 27.4]}, {"atom": "N259", "isotope": "N-14", "isotropic": 9.3, "principal_values": [5.1, 5.3, 17.4]}], "localised_orbitals": [{"eV": 1.87, "spin": "up", "share_on_the_near_atoms": 0.72, "largest_shares": {"Si167": 0.39, "N259": 0.09, "H168": 0.08, "N8": 0.07}}, {"eV": 4.31, "spin": "down", "filling": 0.0, "share_on_the_near_atoms": 0.53, "largest_shares": {"Si167": 0.26, "H293": 0.06, "H168": 0.05, "H163": 0.05}}], "included_correction_for_periodic_images_eV": -0.01, "near_atoms_angstrom": {"H293": [0.0, 0.0, 0.0], "N5": [0.03, 0.02, 1.02], "Ga21": [-1.33, 1.31], "Al23": [1.76, 0.52, 1.6], "Ga18": [-0.42, -1.77, 1.63], "N254": [-0.73, -1.45], "Si167": [2.61, -0.56, -0.89], "N259": [1.91, -2.04, -1.44], "N3": [-3.0, 0.83, 0.66], "N8": [2.97, -0.73, 0.89], "Si209": [-2.9, 0.64, -1.18], "Si192": [-2.17, -2.24, -0.72], "H163": [2.21, 2.32, 0.01], "H164": [-0.86, 3.09, -0.06], "N2": [-2.19, -2.26, 1.01], "N11": [2.19, 2.27, 1.03], "N4": [0.84, -3.08, 0.93], "H168": [3.89, -0.04, -1.41], "Si227": [1.43, 0.7, -4.0], "N273": [2.45, -0.55, -3.57], "Si195": [2.42, -2.15, -3.15], "Si219": [-5.03, -1.36, -1.05], "N248": [5.28, -2.15, -1.88], "N235": [3.75, -3.63], "Si189": [5.23, -2.51, -3.47], "N179": [-4.73, -3.43, -4.52], "N257": [5.7, -1.31, -4.6]}}, "change of HSE06's formation energy in a cell of twice the area, eV": 0.05, "higher_forms_without_the_electronic_search": {"r²SCAN": [{"eV_higher": 0.33, "new_bonds_angstrom": {"N179–Si189": 2.06}, "broken_bonds_angstrom": {"Si167–N248": 3.29, "Si189–N273": 3.42}}, {"eV_higher": 0.7}]}}, {"charge": "−1", "formation_energy_eV": {"HSE06": 3.4}, "in_HSE06": {"net_spin_moment_mu_B": 0, "atoms": [{"atom": "H293", "bonds_angstrom": {"Si167": 1.476}, "iao_charge": -0.15}, {"atom": "Si167", "bonds_angstrom": {"H293": 1.476, "H168": 1.486, "N259": 1.723, "N8": 1.789}, "bond_angles_degrees": [102.8, 105.4, 109.5, 110.6, 112.2, 115.5], "iao_charge": 1.08, "iao_charge_in_the_clean_stack": 1.28}, {"atom": "N248", "bonds_angstrom": {"Si189": 1.682, "Si219": 1.741, "Si221": 1.899}, "bond_angles_degrees": [95.1, 115.3, 125.0], "iao_charge": -1.09, "iao_charge_in_the_clean_stack": -1.08}, {"atom": "Si189", "bonds_angstrom": {"N235": 1.662, "N248": 1.682, "N257": 1.716, "N179": 1.932}, "bond_angles_degrees": [80.9, 106.8, 112.2, 117.6, 118.2, 119.8], "iao_charge_in_the_clean_stack": 1.46}, {"atom": "N273", "bonds_angstrom": {"Si195": 1.652, "Si227": 1.665}, "bond_angles_degrees": [140.1], "iao_charge": -1.16, "iao_charge_in_the_clean_stack": -1.07}], "new_bonds_angstrom": {"N179–Si189": 1.93, "Si221–N248": 1.9, "Si223–N250": 2.12}, "broken_bonds_angstrom": {"Si167–N248": 3.81, "Si189–N273": 3.57}, "largest_move_of_a_host_atom_angstrom": {"within 5 Å": 1.78, "beyond": 1.88}, "included_correction_for_periodic_images_eV": 0.12, "near_atoms_angstrom": {"N5": [0.08, 0.04, 1.13], "Ga21": [-1.26, 1.26, 1.49], "H293": [2.0, 0.64, -1.1], "Ga18": [-0.35, -1.69, 1.66], "N254": [-1.78, -0.68, -1.45], "Al23": [1.73, 0.53, 1.63], "Si167": [2.71, -0.63, -0.86], "Si192": [-2.02, -2.17, -0.65], "N259": [1.92, -2.04, -1.46], "Si209": [-2.88, 0.62, -1.19], "N3": [-3.01, 0.84, 0.63], "N8": [2.99, -0.71, 0.9], "H163": [2.21, 2.33, 0.05], "H164": [-0.85, 3.12, -0.05], "N2": [-2.11, -2.23, 1.07], "N4": [0.86, -3.07, 0.94], "N11": [2.2, 2.29, 1.07], "Si227": [1.42, 0.69, -4.01], "H168": [4.09, -0.54, -1.41], "N273": [2.45, -0.56, -3.65], "Si195": [2.41, -2.14, -3.16], "Si219": [-4.9, -1.46, -1.05], "N235": [3.76, -3.62], "Si221": [-4.54, -4.1, -1.37], "N248": [5.73, -1.88], "Si189": [5.32, -2.7, -3.51], "N257": [5.73, -1.31, -4.43], "N179": [-4.78, -3.47, -4.63]}}, "change of HSE06's formation energy in a cell of twice the area, eV": 0.04, "higher_forms_without_the_electronic_search": {"r²SCAN": [{"eV_higher": 0.8, "net_spin_moment_mu_B": 0, "new_bonds_angstrom": {"N5–H293": 1.03, "N179–Si189": 1.94, "Si221–N248": 1.89, "Si223–N250": 2.11}, "broken_bonds_angstrom": {"Si167–N248": 4.01, "Si189–N273": 3.54}}, {"eV_higher": 0.84, "net_spin_moment_mu_B": 0, "new_bonds_angstrom": {"Ga18–H293": 1.93, "Si188–H293": 1.52}}, {"net_spin_moment_mu_B": 0, "new_bonds_angstrom": {"Ga17–H293": 1.87, "Ga19–H293": 1.73, "Ga20–H293": 1.81}}, {"eV_higher": 1.49, "net_spin_moment_mu_B": 0, "new_bonds_angstrom": {"Ga18–H293": 1.87, "Ga20–H293": 1.79, "Al23–H293": 1.73}}, {"net_spin_moment_mu_B": 0, "new_bonds_angstrom": {"Si188–H293": 1.46}, "broken_bonds_angstrom": {"Si188–N274": 3.32}}]}}], "agreement_of_the_functionals": {"formation_energies_of_one_sign": "3 of 3"}, "run_times": ["r²SCAN relaxation in our DFT code, 24 runs (292 to 293 atoms): 58 to 623 s each on 16 vCPUs (AMD EPYC, AMD EPYC 9755, Intel Xeon, Intel Xeon 6975P-C).", "search of the defect's forms with the learned potential PET-MAD, 2 runs (293 atoms): 361 to 589 s each on 16 vCPUs (AMD EPYC, Intel Xeon).", "r²SCAN single point with a search for lower states in our DFT code, 5 runs (292 to 293 atoms): 137 to 356 s each on 16 vCPUs (AMD EPYC, Intel Xeon, Intel Xeon Platinum 8488C).", "r²SCAN rough single points on the proposed forms in our DFT code, 6 runs (293 atoms): 89 to 194 s each on 16 vCPUs (AMD EPYC, Intel Xeon, Intel Xeon 6975P-C).", "relaxations with a learned potential, and not DFT, 6 runs (293 atoms): 9 to 17 s each on one shared H100.", "HSE06 relaxation in our DFT code (292 atoms): 342 s on 16 vCPUs (AMD EPYC).", "HSE06 single point with a search for lower states in our DFT code (292 atoms): 37 s on one H200.", "HSE06 relaxation in our DFT code, 6 runs (293 to 585 atoms): 22 to 112 s each on one H100.", "HSE06 single point with a search for lower states in our DFT code, 6 runs (293 atoms): 35 to 74 s each on one H100.", "HISS single point with a search for lower states in our DFT code, 3 runs (293 atoms): 50 to 86 s each on one H100.", "HISS single point with a search for lower states in our DFT code (292 atoms): 59 s on one H200.", "TASK single point with a search for lower states in our DFT code, 3 runs (293 atoms): 13 to 19 s each on one H100.", "TASK single point with a search for lower states in our DFT code (292 atoms): 134 s on 16 vCPUs (AMD EPYC).", "r²SCAN relaxation in our DFT code (292 atoms): 17 s on one H100.", "HSE06 relaxation in our DFT code (584 atoms): 32 s on one H200."]}